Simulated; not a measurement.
{"series": "A radical takes an atom from the surface (the etchant: O; the atom's end groups: H; the atom's bonds to the solid: 3; the kind of bond: an end group's)", "what_changes": "the surface and its site", "about": "These values are gathered from the members' own records, and the series may have further members that aren't given here. A pair of members is compared in the methods that have both. The methods disagree on it if two put it in opposite orders, each by more than any stated margin, and it's otherwise too close to tell if one is within that margin. Signs are counted likewise. A percentage is null where the mean size is within the margin. Agreement between methods doesn't show that they're right.", "quantities": [{"quantity": "the reaction energy, in eV", "methods_and_checks": [{"for": ["4H-SiC(0001), with one H on each top Si atom; site 1; (*C)₃SiH; bond to H"], "about": "Plane-wave PAW DFT on slabs in VASP 6.6.1, with no zero-point terms. A learned potential proposed the structures, r²SCAN+rVV10 converged them, and any other method is a single point on those. For five abstractions of H from silanes and germane by H or Br atoms in the gas, whose measured activation energies are 0.03 to 0.22 eV, r²SCAN+rVV10 and HSE06-D3(BJ) gave no barrier, and CCSD(T) on r²SCAN+rVV10's paths was 67% too low, so all missed our mark. These checks, and any counts of repeated searches, are from calculations in our DFT code, another code. The quickest 26 of 28 steps that were searched afresh in both codes had the same sort of outcome, though in one a search found only a part of the path. Their r²SCAN+rVV10 barriers and other energies differed by a mean 0.018 eV (under 2%), and by at most 0.05 eV but for two reaction energies (0.13 and 0.28 eV), whose searches probably found different products. The other 2 weren't compared. RPBE has no dispersion term, so can put a state that dispersion binds, as it does a large adsorbed molecule, far too high. The methods' agreement is therefore also counted without it. A value “on a cluster” is a hybrid's on the slab, corrected to the named method on a cluster that is cut from it, and so isn't independent of that hybrid's."}, {"for": ["Si₀.₅Ge₀.₅(100)-(2×1), with one H on each dimer atom; site 1; (*Ge)₂(*SiH)GeH; bond to H"], "about": "Plane-wave PAW DFT on slabs in VASP 6.6.1, with no zero-point terms. A learned potential proposed the structures, r²SCAN+rVV10 converged them, and any other method is a single point on those. For five abstractions of H from silanes and germane by H or Br atoms in the gas, whose measured activation energies are 0.03 to 0.22 eV, r²SCAN+rVV10 and HSE06-D3(BJ) gave no barrier, and CCSD(T) on r²SCAN+rVV10's paths was 67% too low, so all missed our mark. These checks, and any counts of repeated searches, are from calculations in our DFT code, another code. The quickest 26 of 28 steps that were searched afresh in both codes had the same sort of outcome, though in one a search found only a part of the path. Their r²SCAN+rVV10 barriers and other energies differed by a mean 0.018 eV (under 2%), and by at most 0.05 eV but for two reaction energies (0.13 and 0.28 eV), whose searches probably found different products. The other 2 weren't compared. RPBE has no dispersion term, so can put a state that dispersion binds, as it does a large adsorbed molecule, far too high. The methods' agreement is therefore also counted without it."}], "members": [{"member": "4H-SiC(0001), with one H on each top Si atom; site 1; (*C)₃SiH; bond to H", "note": "Its own record lists a doubt.", "r²SCAN+rVV10": -0.75, "HSE06-D3(BJ)": -0.61, "rev-vdW-DF2": -0.81, "RPBE": -0.87}, {"member": "Si₀.₅Ge₀.₅(100)-(2×1), with one H on each dimer atom; site 1; (*Ge)₂(*SiH)GeH; bond to H", "note": "Its own record lists a doubt.", "r²SCAN+rVV10": -1.51, "HSE06-D3(BJ)": -1.43, "rev-vdW-DF2": -1.62, "RPBE": -1.61}], "agreement": {"margin": 0.03, "all methods but RPBE": {"on_each_member's_sign": {"agree": 2, "disagree": 0}, "on_each_pair's_order": {"agree": 1, "disagree": 0}}, "all methods": {"on_each_member's_sign": {"agree": 2, "disagree": 0}, "on_each_pair's_order": {"agree": 1, "disagree": 0}}, "HSE06-D3(BJ) against r²SCAN+rVV10": {"on_each_member's_sign": {"agree": 2, "disagree": 0}, "on_each_pair's_order": {"agree": 1, "disagree": 0}, "mean_difference": 0.11, "mean_absolute_difference_as_percent_of_the_mean_size": 9.7, "mean_absolute_difference_in_changes_between_members_as_percent_of_their_mean_size": 7.9}, "rev-vdW-DF2 against r²SCAN+rVV10": {"on_each_member's_sign": {"agree": 2, "disagree": 0}, "on_each_pair's_order": {"agree": 1, "disagree": 0}, "mean_difference": -0.085, "mean_absolute_difference_as_percent_of_the_mean_size": 7.5, "mean_absolute_difference_in_changes_between_members_as_percent_of_their_mean_size": 6.6}, "RPBE against r²SCAN+rVV10": {"on_each_member's_sign": {"agree": 2, "disagree": 0}, "on_each_pair's_order": {"agree": 1, "disagree": 0}, "mean_difference": -0.11, "mean_absolute_difference_as_percent_of_the_mean_size": 9.7, "mean_absolute_difference_in_changes_between_members_as_percent_of_their_mean_size": 2.6}}}]}